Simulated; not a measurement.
{"formula": "MgZnO2", "space_group": "R-3m", "property": "band gap", "method": {"name": "HSE06, without phonons or spin–orbit coupling, but for the values that name the coupling", "program": "dft"}, "notes": ["Coordinates of k are in the reciprocal axes of the conventional cell."], "values": {"band_gap_eV": 4.47, "gap_type": "indirect", "valence_top_at": "zone-boundary point k = (0, 0, 1.5)", "conduction_bottom_at": "Γ", "least_direct_gap_eV": 4.85, "least_direct_gap_at": "Γ", "band_gap_with_spin_orbit_eV": 4.47}, "measured": ["Measured on Mg0.5Zn0.5O (alloy): band gap 4.5 eV (film, metastable solid solution).", "Measured on MgZnO2 (alloy, P63mc): band gap 4.5 eV (film).", "Measured on Mg0.5Zn0.5O (alloy): band gap 4.5 eV (film)."], "structure": {"cell": {"a": 3.001, "c": 14.626}, "sites": [["Mg", "3a", 0, 0, 0], ["Zn", "3b", 0, 0, 0.5], ["O", "6c", 0, 0, 0.2523]], "relaxed_in": "r²SCAN", "starting_structure": "a calculated one from the Alexandria database"}, "ground_state": {"method": "r²SCAN", "program": "dft", "energy_above_hull_meV_per_atom": 50, "band_gap_eV": 3.38, "magnetic_order": "none"}, "notes_on_the_results": {"notes": ["Spin–orbit coupling doesn't change the gap in r²SCAN on this structure, and so is taken not to change HSE06's."], "on_the_method": {"known_error": "In our tests on crystals other than halides to which it gave 4 to 6 eV, HSE06 missed 14 measured band gaps by 0.4 eV on average, nearly always too narrow, and 28 edges of absorption by as much, either way."}}, "run_times": {"this_property": ["HSE06 single point with band energies (4 atoms, 196 k-points, bands at 2 k-points): 7 s on 16 vCPUs (AMD EPYC).", "r²SCAN+SOC single point with band energies (4 atoms, 256 k-points, with a search for the band edges over many further k-points): 5 s on 4 vCPUs (AMD EPYC).", "Together these used 2.2 vCPU-minutes.", "Of these, the runs added for a study of the band edges with spin–orbit coupling (methods run: r²SCAN+SOC) used 20 vCPU-seconds.", "A calculation may also rest on runs that weren't added for it."]}}